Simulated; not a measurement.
{"formula": "Y2PdPt3Si4", "space_group": "P-4m2", "property": "electric field gradients and quadrupole couplings", "method": {"name": "r²SCAN", "program": "our DFT code", "known_error": "These runs use's own PAW data, which differ from the ground state's."}, "notes": ["The gradients are for atoms at rest. Vzz is the tensor's principal value of largest size. A coupling is the size of eQVzz/h, for the isotope's tabulated quadrupole moment Q (Stone, IAEA, INDC(NDS)-0833, 2021). A site's number counts its element's sites in the structure's order.", "Spin–orbit coupling is left out, which can move the gradients at and beside Pt. In our tests it moved some heavy elements' by next to nothing, and Bi's in Bi₂Se₃ by over half."], "caution": "Some of these results are doubtful; see the notes after them.", "values": {"sites": {"Y": {"Vzz_1e21_V_per_m2": 2.66, "asymmetry": 0.24}, "Pd": {"Vzz_1e21_V_per_m2": 1.73, "asymmetry": 0.0, "isotope": "105Pd", "quadrupole_coupling_size_MHz": 27.7, "highest_NQR_line_MHz": 8.3}, "Pt1": {"Vzz_1e21_V_per_m2": -9.69, "asymmetry": 0.0, "Vzz_axis": "along c"}, "Pt2": {"Vzz_1e21_V_per_m2": 2.02, "asymmetry": 0.03, "Vzz_axis": "along c (towards a neighbouring Si)"}, "Si1": {"Vzz_1e21_V_per_m2": -2.33, "asymmetry": 0.0}, "Si2": {"Vzz_1e21_V_per_m2": -2.28, "asymmetry": 0.0}, "Si3": {"Vzz_1e21_V_per_m2": 0.65, "asymmetry": 0.46}}}, "structure": {"cell": {"a": 4.168, "c": 9.862}, "sites": [["Y", "2g", 0, 0.5, 0.2526], ["Pd", "1a", 0, 0, 0], ["Pt", "1b", 0.5, 0.5, 0], ["Pt", "2g", 0, 0.5, 0.6244], ["Si", "1c", 0.5, 0.5, 0.5], ["Si", "1d", 0, 0, 0.5], ["Si", "2g", 0, 0.5, 0.8669]], "relaxed_in": "r²SCAN", "starting_structure": "a calculated one from the Alexandria database"}, "ground_state": {"method": "r²SCAN", "program": "our DFT code", "energy_above_hull_meV_per_atom": 0, "magnetic_order": "none"}, "notes_on_the_results": {"notes": ["At Pt2, a coarser mesh of k-points changes the gradient by 6%.", "By Löwdin's projections in our DFT code, Pt1's d orbitals hold 8.98 electrons, and dxy + dx²−y² − (dxz + dyz)/2 − dz² is −0.04, with z along the axis of Vzz; Pt2's d orbitals hold 8.93 electrons, and dxy + dx²−y² − (dxz + dyz)/2 − dz² is −0.04, with z along the axis of Vzz. These counts move charge from anions to cations, so they compare only between sites with like neighbours, and to about 0.03 electron. A positive imbalance makes Vzz more positive, but uneven p orbitals, which aren't counted, often outweigh it.", "The gradient at Pd, Pt1 and Pt2 is what is left of large parts that cancel. In our repeats of gradients over 0.3 × 10²¹ V/m² that passed our other checks, our DFT code's and VASP's sizes differed by over a quarter at 3 of 36 sites of Pd.", "At Y, Pd, Si1, Si2 and Si3, a coarser mesh of k-points may change the gradient by up to a quarter, or by 0.04 × 10²¹ V/m² where it is small.", "We haven't compared a gradient at Pt1 and Pt2 with measurement, so the known error doesn't cover it."]}, "run_times": {"this_property": ["Our DFT code, r²SCAN single point with electric field gradients (10 atoms, 2,352 k-points): 72 s on 4 vCPUs (Intel Xeon).", "Our DFT code, r²SCAN single point with electric field gradients on a coarser k-mesh as a check (10 atoms, 1,152 k-points): 1.7 min on 4 vCPUs (Intel Xeon).", "Our DFT code, r²SCAN single point (10 atoms, 576 k-points): 34 s on 4 vCPUs (AMD EPYC).", "Together these used 14 vCPU-minutes."]}}